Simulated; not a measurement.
{"formula": "Na4NpO5", "space_group": "I4/m", "property": "electronic permittivity and Born charges", "method": {"name": "HSE06 perturbation theory, with the ions held, on the structure from r²SCAN, in its magnetic order", "program": "dft", "known_error": "In our tests of HSE06 on 15 magnetic insulators, beside four in which it gave no value or didn't finish, the electronic permittivity was typically 6% from the measured one, and no crystal's mean error was much over 10%, except in two compounds of Eu, whose values were 20 and 51% too high."}, "notes": ["The indices and the reflectance, at normal incidence, hold well below the gap and above the vibrations, and the polarisability is by Clausius and Mossotti's relation. A single permittivity is a mean over directions, and the single index and the reflectance follow from the mean electronic permittivity. The principal indices are listed lowest first, and the birefringence is their spread.", "Tensors have x along a and y in the plane of a and b, and a Born tensor is that of the atom at its site's listed position, with a row for each direction of the field. An element's sites are numbered in the structure's order.", "The structure's stability wasn't tested in HSE06.", "The values leave out spin–orbit coupling.", "The remaining notes are on the crystal's structure and ground state.", "A partly filled 5f shell has several states in r²SCAN, and a calculation can end in one that is up to 0.1 eV per atom above the lowest, with another gap and another ranking of the magnetic orders.", "The ground state's moments on neptunium are the spins alone, without the orbital moments that spin–orbit coupling brings. The real moments on neptunium, and their order, may be quite different, or they may vanish.", "r²SCAN puts the filled 5f levels of neptunium too high and the empty ones too low, so the real gap may be much wider than r²SCAN's, as it was by 1.5 to 2 eV in our tests of three dioxides.", "With spin–orbit coupling a gap in r²SCAN is usually too narrow, so it needn't be nearer the real one than the gap without.", "r²SCAN can choose the wrong magnetic order, or give one to a crystal that really has none."], "caution": "The crystal's structure or ground state is in some doubt; see the notes after the results.", "values": {"electronic_permittivity": 3.18, "refractive_index": 1.78, "principal_refractive_indices": [1.764, 1.764, 1.822], "birefringence": 0.058, "reflectance_below_the_gap": 0.079, "electronic_polarisability_Å3_per_formula_unit": 12.9, "electronic_permittivity_tensor": [[3.11, 0, 0], [0, 3.11, 0], [0, 0, 3.32]], "born_charges_e": [{"site": "Na", "mean": 1.07, "tensor": [[0.98, 0.14, 0], [0.16, 1.25, 0], [0, 0, 1.0]]}, {"site": "Np", "mean": 4.99, "tensor": [[4.91, 0.07, 0], [-0.07, 4.91, 0], [0, 0, 5.17]]}, {"site": "O1", "mean": -2.27, "tensor": [[-0.96, -0.07, 0], [0.07, -0.96, 0], [0, 0, -4.88]]}, {"site": "O2", "mean": -1.75, "tensor": [[-1.23, 0.66, 0], [0.65, -2.97, 0], [0, 0, -1.07]]}]}, "structure": {"cell": {"a": 7.466, "c": 4.615}, "sites": [["Na", "8h", 0.1973, 0.4025, 0], ["Np", "2a", 0, 0, 0], ["O", "2b", 0, 0, 0.5], ["O", "8h", 0.0783, 0.7436, 0]], "relaxed_in": "r²SCAN", "starting_structure": "a measured one from the Crystallography Open Database"}, "ground_state": {"method": "r²SCAN", "program": "dft", "energy_above_hull_meV_per_atom": 0, "magnetic_order": "antiferromagnetic"}, "notes_on_the_results": {"notes": ["The remaining notes are on the crystal's structure and ground state.", "The ground state's band edges weren't searched for again with spin–orbit coupling, so its gap with that may be too wide."]}, "run_times": {"this_property": ["HSE06 single point (40 atoms, 2×2×2 k-mesh, spin-polarised): 4.7 min on 16 vCPUs (AMD EPYC).", "HSE06 DFPT permittivity and Born charges with their ground state (40 atoms, 2×2×2 k-mesh, spin-polarised): 21 min on 32 vCPUs (AMD EPYC).", "Together these used 12 vCPU-hours."]}}